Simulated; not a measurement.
{"series": "dissociative adsorption, as the reaction changes (crystal: 4H-SiC; face: (11-20); cover of the other sites: H; at two bonded surface atoms (bare Si and bare C))", "what_changes": "the reaction", "about": "These values are gathered from the members' own records, and the series may have further members that aren't given here. A pair of members is compared in the methods that have both. The methods disagree on it if two put it in opposite orders, each by more than any stated margin, and it's otherwise too close to tell if one is within that margin. Signs are counted likewise. A percentage is null where the mean size is within the margin. Agreement between methods doesn't show that they're right.", "quantities": [{"quantity": "the barrier from the lowest earlier minimum on the surface to the saddle, in eV", "methods_and_checks": [{"for": ["AlCl₃(g) → AlCl₂* + Cl*", "Si₂H₆(g) → SiH₃* + SiH₃*"], "about": "Plane-wave PAW DFT on slabs in VASP 6.6.1, with no zero-point terms. A learned potential proposed the structures, r²SCAN+rVV10 converged them, and any other method is a single point on those. This sort of step missed our check against measurements. Against 3 measured activation energies of hydrides' and HCl's sticking on Si(001) and Ge(001), with zero-point terms added and the lowest of our mechanisms for each, r²SCAN+rVV10 was off by 0.33 eV on average (98% of their mean size), and too low in each. On the same structures the error was 0.26 eV (77%) in HSE06-D3(BJ), 0.21 eV (62%) in rev-vdW-DF2, 0.19 eV (57%) in RPBE. An apparent activation energy of sticking is only a rough measure of the saddle's energy from the gas. These checks, and any counts of repeated searches, are from calculations in our DFT code, another code. On our DFT code's structures for 81 cases, VASP's barriers and energies differed from that code's by a mean 0.016 eV in r²SCAN+rVV10 (1.4% of their mean size), by 0.009 eV or less in HSE06-D3(BJ) and RPBE (under 1%), and by 0.031 eV in rev-vdW-DF2 (3%). In the 38 quickest of 64 cases that were repeated whole, r²SCAN+rVV10's values differed by a median 0.013 eV (1%). But three of those searches ended with another path or site, and had values up to fourfold, or 1.5 eV, apart. RPBE has no dispersion term, so can put a state that dispersion binds, as it does a large adsorbed molecule, far too high. The methods' agreement is therefore also counted without it."}, {"for": ["CH₃Cl(g) → CH₃* + Cl*", "GeH₄(g) → GeH₃* + H*", "SiCl₃CH₃(g) → SiCl₂CH₃* + Cl*", "SiH₃CH₃(g) → SiH₂CH₃* + H*"], "about": "Plane-wave PAW DFT on slabs in VASP 6.6.1, with no zero-point terms. A learned potential proposed the structures, r²SCAN+rVV10 converged them, and any other method is a single point on those. This sort of step missed our check against measurements. Against 3 measured activation energies of hydrides' and HCl's sticking on Si(001) and Ge(001), with zero-point terms added and the lowest of our mechanisms for each, r²SCAN+rVV10 was off by 0.33 eV on average (98% of their mean size), and too low in each. On the same structures the error was 0.26 eV (77%) in HSE06-D3(BJ), 0.21 eV (62%) in rev-vdW-DF2, 0.19 eV (57%) in RPBE. An apparent activation energy of sticking is only a rough measure of the saddle's energy from the gas. These checks, and any counts of repeated searches, are from calculations in our DFT code, another code. On our DFT code's structures for 81 cases, VASP's barriers and energies differed from that code's by a mean 0.016 eV in r²SCAN+rVV10 (1.4% of their mean size), by 0.009 eV or less in HSE06-D3(BJ) and RPBE (under 1%), and by 0.031 eV in rev-vdW-DF2 (3%). In the 38 quickest of 64 cases that were repeated whole, r²SCAN+rVV10's values differed by a median 0.013 eV (1%). But three of those searches ended with another path or site, and had values up to fourfold, or 1.5 eV, apart. RPBE has no dispersion term, so can put a state that dispersion binds, as it does a large adsorbed molecule, far too high. The methods' agreement is therefore also counted without it. A value “on a cluster” is a hybrid's on the slab, corrected to the named method on a cluster that is cut from it, and so isn't independent of that hybrid's."}], "members": [{"member": "AlCl₃(g) → AlCl₂* + Cl*", "note": "Its own record lists a doubt. Its path starts with one bond already parted, for which no saddle was located.", "r²SCAN+rVV10": 0.0, "HSE06-D3(BJ)": 0.0, "rev-vdW-DF2": -0.01, "RPBE": 0.0}, {"member": "CH₃Cl(g) → CH₃* + Cl*", "r²SCAN+rVV10": 0.72, "HSE06-D3(BJ)": 0.98, "rev-vdW-DF2": 0.68, "RPBE": 0.73}, {"member": "GeH₄(g) → GeH₃* + H*", "note": "Its reaction energy is for the product in which GeH₃ goes to the Si atom and H to the C atom, and its other values are for a path on which GeH₃ goes to the C atom and H to the Si atom.", "r²SCAN+rVV10": 0.27, "HSE06-D3(BJ)": 0.22, "rev-vdW-DF2": 0.27, "RPBE": 0.34, "ωB97M-V on a cluster": 0.28}, {"member": "SiCl₃CH₃(g) → SiCl₂CH₃* + Cl*", "r²SCAN+rVV10": 0.52, "HSE06-D3(BJ)": 0.44, "rev-vdW-DF2": 0.46, "RPBE": 0.85, "ωB97M-V on a cluster": 0.51}, {"member": "SiH₃CH₃(g) → SiH₂CH₃* + H*", "note": "Its reaction energy is for the product in which SiH₂CH₃ goes to the Si atom and H to the C atom, and its other values are for a path on which SiH₂CH₃ goes to the C atom and H to the Si atom.", "r²SCAN+rVV10": 0.26, "HSE06-D3(BJ)": 0.2, "rev-vdW-DF2": 0.26, "RPBE": 0.26, "ωB97M-V on a cluster": 0.23}, {"member": "Si₂H₆(g) → SiH₃* + SiH₃*", "note": "No path was found."}], "agreement": {"margin": 0.03, "all methods but RPBE and ωB97M-V on a cluster": {"on_each_member's_sign": {"agree": 4, "disagree": 0, "too_close_to_tell": 1}, "on_each_pair's_order": {"agree": 9, "disagree": 0, "too_close_to_tell": 1}}, "all methods": {"on_each_member's_sign": {"agree": 4, "disagree": 0, "too_close_to_tell": 1}, "on_each_pair's_order": {"agree": 8, "disagree": 1, "too_close_to_tell": 1}}, "HSE06-D3(BJ) against r²SCAN+rVV10": {"on_each_member's_sign": {"agree": 4, "disagree": 0, "too_close_to_tell": 1}, "on_each_pair's_order": {"agree": 9, "disagree": 0, "too_close_to_tell": 1}, "mean_difference": 0.014, "mean_absolute_difference_as_percent_of_the_mean_size": 25.4, "mean_absolute_difference_in_changes_between_members_as_percent_of_their_mean_size": 43.5}, "rev-vdW-DF2 against r²SCAN+rVV10": {"on_each_member's_sign": {"agree": 4, "disagree": 0, "too_close_to_tell": 1}, "on_each_pair's_order": {"agree": 9, "disagree": 0, "too_close_to_tell": 1}, "mean_difference": -0.022, "mean_absolute_difference_as_percent_of_the_mean_size": 6.2, "mean_absolute_difference_in_changes_between_members_as_percent_of_their_mean_size": 9.4}, "RPBE against r²SCAN+rVV10": {"on_each_member's_sign": {"agree": 4, "disagree": 0, "too_close_to_tell": 1}, "on_each_pair's_order": {"agree": 8, "disagree": 1, "too_close_to_tell": 1}, "mean_difference": 0.082, "mean_absolute_difference_as_percent_of_the_mean_size": 23.2, "mean_absolute_difference_in_changes_between_members_as_percent_of_their_mean_size": 42.9}, "ωB97M-V on a cluster against r²SCAN+rVV10": {"on_each_member's_sign": {"agree": 3, "disagree": 0}, "on_each_pair's_order": {"agree": 2, "disagree": 0, "too_close_to_tell": 1}, "mean_difference": -0.01, "mean_absolute_difference_as_percent_of_the_mean_size": 4.8, "mean_absolute_difference_in_changes_between_members_as_percent_of_their_mean_size": 15.4}}}, {"quantity": "the largest rise on the whole way from the reactants to the products, any desorption included, in eV", "methods_and_checks": [{"for": ["AlCl₃(g) → AlCl₂* + Cl*", "Si₂H₆(g) → SiH₃* + SiH₃*"], "about": "Plane-wave PAW DFT on slabs in VASP 6.6.1, with no zero-point terms. A learned potential proposed the structures, r²SCAN+rVV10 converged them, and any other method is a single point on those. This sort of step missed our check against measurements. Against 3 measured activation energies of hydrides' and HCl's sticking on Si(001) and Ge(001), with zero-point terms added and the lowest of our mechanisms for each, r²SCAN+rVV10 was off by 0.33 eV on average (98% of their mean size), and too low in each. On the same structures the error was 0.26 eV (77%) in HSE06-D3(BJ), 0.21 eV (62%) in rev-vdW-DF2, 0.19 eV (57%) in RPBE. An apparent activation energy of sticking is only a rough measure of the saddle's energy from the gas. These checks, and any counts of repeated searches, are from calculations in our DFT code, another code. On our DFT code's structures for 81 cases, VASP's barriers and energies differed from that code's by a mean 0.016 eV in r²SCAN+rVV10 (1.4% of their mean size), by 0.009 eV or less in HSE06-D3(BJ) and RPBE (under 1%), and by 0.031 eV in rev-vdW-DF2 (3%). In the 38 quickest of 64 cases that were repeated whole, r²SCAN+rVV10's values differed by a median 0.013 eV (1%). But three of those searches ended with another path or site, and had values up to fourfold, or 1.5 eV, apart. RPBE has no dispersion term, so can put a state that dispersion binds, as it does a large adsorbed molecule, far too high. The methods' agreement is therefore also counted without it."}, {"for": ["CH₃Cl(g) → CH₃* + Cl*", "GeH₄(g) → GeH₃* + H*", "SiCl₃CH₃(g) → SiCl₂CH₃* + Cl*", "SiH₃CH₃(g) → SiH₂CH₃* + H*"], "about": "Plane-wave PAW DFT on slabs in VASP 6.6.1, with no zero-point terms. A learned potential proposed the structures, r²SCAN+rVV10 converged them, and any other method is a single point on those. This sort of step missed our check against measurements. Against 3 measured activation energies of hydrides' and HCl's sticking on Si(001) and Ge(001), with zero-point terms added and the lowest of our mechanisms for each, r²SCAN+rVV10 was off by 0.33 eV on average (98% of their mean size), and too low in each. On the same structures the error was 0.26 eV (77%) in HSE06-D3(BJ), 0.21 eV (62%) in rev-vdW-DF2, 0.19 eV (57%) in RPBE. An apparent activation energy of sticking is only a rough measure of the saddle's energy from the gas. These checks, and any counts of repeated searches, are from calculations in our DFT code, another code. On our DFT code's structures for 81 cases, VASP's barriers and energies differed from that code's by a mean 0.016 eV in r²SCAN+rVV10 (1.4% of their mean size), by 0.009 eV or less in HSE06-D3(BJ) and RPBE (under 1%), and by 0.031 eV in rev-vdW-DF2 (3%). In the 38 quickest of 64 cases that were repeated whole, r²SCAN+rVV10's values differed by a median 0.013 eV (1%). But three of those searches ended with another path or site, and had values up to fourfold, or 1.5 eV, apart. RPBE has no dispersion term, so can put a state that dispersion binds, as it does a large adsorbed molecule, far too high. The methods' agreement is therefore also counted without it. A value “on a cluster” is a hybrid's on the slab, corrected to the named method on a cluster that is cut from it, and so isn't independent of that hybrid's."}], "members": [{"member": "AlCl₃(g) → AlCl₂* + Cl*", "note": "Its own record lists a doubt. Its path starts with one bond already parted, for which no saddle was located.", "r²SCAN+rVV10": 0.0, "HSE06-D3(BJ)": 0.0, "rev-vdW-DF2": -0.01, "RPBE": 0.0}, {"member": "CH₃Cl(g) → CH₃* + Cl*", "r²SCAN+rVV10": 0.72, "HSE06-D3(BJ)": 0.98, "rev-vdW-DF2": 0.68, "RPBE": 0.73}, {"member": "GeH₄(g) → GeH₃* + H*", "note": "Its reaction energy is for the product in which GeH₃ goes to the Si atom and H to the C atom, and its other values are for a path on which GeH₃ goes to the C atom and H to the Si atom.", "r²SCAN+rVV10": 0.27, "HSE06-D3(BJ)": 0.22, "rev-vdW-DF2": 0.27, "RPBE": 0.47, "ωB97M-V on a cluster": 0.28}, {"member": "SiCl₃CH₃(g) → SiCl₂CH₃* + Cl*", "r²SCAN+rVV10": 0.52, "HSE06-D3(BJ)": 0.44, "rev-vdW-DF2": 0.46, "RPBE": 1.07, "ωB97M-V on a cluster": 0.51}, {"member": "SiH₃CH₃(g) → SiH₂CH₃* + H*", "note": "Its reaction energy is for the product in which SiH₂CH₃ goes to the Si atom and H to the C atom, and its other values are for a path on which SiH₂CH₃ goes to the C atom and H to the Si atom.", "r²SCAN+rVV10": 0.26, "HSE06-D3(BJ)": 0.2, "rev-vdW-DF2": 0.26, "RPBE": 0.37, "ωB97M-V on a cluster": 0.23}, {"member": "Si₂H₆(g) → SiH₃* + SiH₃*", "note": "No path was found."}], "agreement": {"margin": 0.03, "all methods but RPBE and ωB97M-V on a cluster": {"on_each_member's_sign": {"agree": 4, "disagree": 0, "too_close_to_tell": 1}, "on_each_pair's_order": {"agree": 9, "disagree": 0, "too_close_to_tell": 1}}, "all methods": {"on_each_member's_sign": {"agree": 4, "disagree": 0, "too_close_to_tell": 1}, "on_each_pair's_order": {"agree": 8, "disagree": 1, "too_close_to_tell": 1}}, "HSE06-D3(BJ) against r²SCAN+rVV10": {"on_each_member's_sign": {"agree": 4, "disagree": 0, "too_close_to_tell": 1}, "on_each_pair's_order": {"agree": 9, "disagree": 0, "too_close_to_tell": 1}, "mean_difference": 0.014, "mean_absolute_difference_as_percent_of_the_mean_size": 25.4, "mean_absolute_difference_in_changes_between_members_as_percent_of_their_mean_size": 43.5}, "rev-vdW-DF2 against r²SCAN+rVV10": {"on_each_member's_sign": {"agree": 4, "disagree": 0, "too_close_to_tell": 1}, "on_each_pair's_order": {"agree": 9, "disagree": 0, "too_close_to_tell": 1}, "mean_difference": -0.022, "mean_absolute_difference_as_percent_of_the_mean_size": 6.2, "mean_absolute_difference_in_changes_between_members_as_percent_of_their_mean_size": 9.4}, "RPBE against r²SCAN+rVV10": {"on_each_member's_sign": {"agree": 4, "disagree": 0, "too_close_to_tell": 1}, "on_each_pair's_order": {"agree": 8, "disagree": 1, "too_close_to_tell": 1}, "mean_difference": 0.174, "mean_absolute_difference_as_percent_of_the_mean_size": 49.2, "mean_absolute_difference_in_changes_between_members_as_percent_of_their_mean_size": 75.9}, "ωB97M-V on a cluster against r²SCAN+rVV10": {"on_each_member's_sign": {"agree": 3, "disagree": 0}, "on_each_pair's_order": {"agree": 2, "disagree": 0, "too_close_to_tell": 1}, "mean_difference": -0.01, "mean_absolute_difference_as_percent_of_the_mean_size": 4.8, "mean_absolute_difference_in_changes_between_members_as_percent_of_their_mean_size": 15.4}}}, {"quantity": "the saddle's energy from the gas, in eV", "methods_and_checks": [{"for": ["AlCl₃(g) → AlCl₂* + Cl*", "Si₂H₆(g) → SiH₃* + SiH₃*"], "about": "Plane-wave PAW DFT on slabs in VASP 6.6.1, with no zero-point terms. A learned potential proposed the structures, r²SCAN+rVV10 converged them, and any other method is a single point on those. This sort of step missed our check against measurements. Against 3 measured activation energies of hydrides' and HCl's sticking on Si(001) and Ge(001), with zero-point terms added and the lowest of our mechanisms for each, r²SCAN+rVV10 was off by 0.33 eV on average (98% of their mean size), and too low in each. On the same structures the error was 0.26 eV (77%) in HSE06-D3(BJ), 0.21 eV (62%) in rev-vdW-DF2, 0.19 eV (57%) in RPBE. An apparent activation energy of sticking is only a rough measure of the saddle's energy from the gas. These checks, and any counts of repeated searches, are from calculations in our DFT code, another code. On our DFT code's structures for 81 cases, VASP's barriers and energies differed from that code's by a mean 0.016 eV in r²SCAN+rVV10 (1.4% of their mean size), by 0.009 eV or less in HSE06-D3(BJ) and RPBE (under 1%), and by 0.031 eV in rev-vdW-DF2 (3%). In the 38 quickest of 64 cases that were repeated whole, r²SCAN+rVV10's values differed by a median 0.013 eV (1%). But three of those searches ended with another path or site, and had values up to fourfold, or 1.5 eV, apart. RPBE has no dispersion term, so can put a state that dispersion binds, as it does a large adsorbed molecule, far too high. The methods' agreement is therefore also counted without it."}, {"for": ["CH₃Cl(g) → CH₃* + Cl*", "GeH₄(g) → GeH₃* + H*", "SiCl₃CH₃(g) → SiCl₂CH₃* + Cl*", "SiH₃CH₃(g) → SiH₂CH₃* + H*"], "about": "Plane-wave PAW DFT on slabs in VASP 6.6.1, with no zero-point terms. A learned potential proposed the structures, r²SCAN+rVV10 converged them, and any other method is a single point on those. This sort of step missed our check against measurements. Against 3 measured activation energies of hydrides' and HCl's sticking on Si(001) and Ge(001), with zero-point terms added and the lowest of our mechanisms for each, r²SCAN+rVV10 was off by 0.33 eV on average (98% of their mean size), and too low in each. On the same structures the error was 0.26 eV (77%) in HSE06-D3(BJ), 0.21 eV (62%) in rev-vdW-DF2, 0.19 eV (57%) in RPBE. An apparent activation energy of sticking is only a rough measure of the saddle's energy from the gas. These checks, and any counts of repeated searches, are from calculations in our DFT code, another code. On our DFT code's structures for 81 cases, VASP's barriers and energies differed from that code's by a mean 0.016 eV in r²SCAN+rVV10 (1.4% of their mean size), by 0.009 eV or less in HSE06-D3(BJ) and RPBE (under 1%), and by 0.031 eV in rev-vdW-DF2 (3%). In the 38 quickest of 64 cases that were repeated whole, r²SCAN+rVV10's values differed by a median 0.013 eV (1%). But three of those searches ended with another path or site, and had values up to fourfold, or 1.5 eV, apart. RPBE has no dispersion term, so can put a state that dispersion binds, as it does a large adsorbed molecule, far too high. The methods' agreement is therefore also counted without it. A value “on a cluster” is a hybrid's on the slab, corrected to the named method on a cluster that is cut from it, and so isn't independent of that hybrid's."}], "members": [{"member": "AlCl₃(g) → AlCl₂* + Cl*", "note": "Its own record lists a doubt. Its path starts with one bond already parted, for which no saddle was located.", "r²SCAN+rVV10": -2.89, "HSE06-D3(BJ)": -3.25, "rev-vdW-DF2": -2.77, "RPBE": -1.56}, {"member": "CH₃Cl(g) → CH₃* + Cl*", "r²SCAN+rVV10": 0.01, "HSE06-D3(BJ)": 0.19, "rev-vdW-DF2": 0.02, "RPBE": 0.75}, {"member": "GeH₄(g) → GeH₃* + H*", "note": "Its reaction energy is for the product in which GeH₃ goes to the Si atom and H to the C atom, and its other values are for a path on which GeH₃ goes to the C atom and H to the Si atom.", "r²SCAN+rVV10": -0.15, "HSE06-D3(BJ)": -0.32, "rev-vdW-DF2": -0.1, "RPBE": 0.47, "ωB97M-V on a cluster": -0.16}, {"member": "SiCl₃CH₃(g) → SiCl₂CH₃* + Cl*", "r²SCAN+rVV10": -0.14, "HSE06-D3(BJ)": -0.39, "rev-vdW-DF2": -0.2, "RPBE": 1.07, "ωB97M-V on a cluster": -0.26}, {"member": "SiH₃CH₃(g) → SiH₂CH₃* + H*", "note": "Its reaction energy is for the product in which SiH₂CH₃ goes to the Si atom and H to the C atom, and its other values are for a path on which SiH₂CH₃ goes to the C atom and H to the Si atom.", "r²SCAN+rVV10": -0.34, "HSE06-D3(BJ)": -0.53, "rev-vdW-DF2": -0.31, "RPBE": 0.37, "ωB97M-V on a cluster": -0.4}, {"member": "Si₂H₆(g) → SiH₃* + SiH₃*", "note": "No path was found."}], "agreement": {"margin": 0.03, "all methods but RPBE and ωB97M-V on a cluster": {"on_each_member's_sign": {"agree": 4, "disagree": 0, "too_close_to_tell": 1}, "on_each_pair's_order": {"agree": 9, "disagree": 0, "too_close_to_tell": 1}}, "all methods": {"on_each_member's_sign": {"agree": 1, "disagree": 3, "too_close_to_tell": 1}, "on_each_pair's_order": {"agree": 8, "disagree": 2}}, "HSE06-D3(BJ) against r²SCAN+rVV10": {"on_each_member's_sign": {"agree": 4, "disagree": 0, "too_close_to_tell": 1}, "on_each_pair's_order": {"agree": 9, "disagree": 0, "too_close_to_tell": 1}, "mean_difference": -0.158, "mean_absolute_difference_as_percent_of_the_mean_size": 32.6, "mean_absolute_difference_in_changes_between_members_as_percent_of_their_mean_size": 19.3}, "rev-vdW-DF2 against r²SCAN+rVV10": {"on_each_member's_sign": {"agree": 4, "disagree": 0, "too_close_to_tell": 1}, "on_each_pair's_order": {"agree": 9, "disagree": 0, "too_close_to_tell": 1}, "mean_difference": 0.03, "mean_absolute_difference_as_percent_of_the_mean_size": 7.6, "mean_absolute_difference_in_changes_between_members_as_percent_of_their_mean_size": 6.7}, "RPBE against r²SCAN+rVV10": {"on_each_member's_sign": {"agree": 1, "disagree": 3, "too_close_to_tell": 1}, "on_each_pair's_order": {"agree": 8, "disagree": 1, "too_close_to_tell": 1}, "mean_difference": 0.922, "mean_absolute_difference_as_percent_of_the_mean_size": 130.6, "mean_absolute_difference_in_changes_between_members_as_percent_of_their_mean_size": 32.0}, "ωB97M-V on a cluster against r²SCAN+rVV10": {"on_each_member's_sign": {"agree": 3, "disagree": 0}, "on_each_pair's_order": {"agree": 2, "disagree": 0, "too_close_to_tell": 1}, "mean_difference": -0.0633, "mean_absolute_difference_as_percent_of_the_mean_size": 30.2, "mean_absolute_difference_in_changes_between_members_as_percent_of_their_mean_size": 55.0}}}, {"quantity": "the reaction energy, in eV", "methods_and_checks": [{"for": ["AlCl₃(g) → AlCl₂* + Cl*", "Si₂H₆(g) → SiH₃* + SiH₃*"], "about": "Plane-wave PAW DFT on slabs in VASP 6.6.1, with no zero-point terms. A learned potential proposed the structures, r²SCAN+rVV10 converged them, and any other method is a single point on those. This sort of step missed our check against measurements. Against 3 measured activation energies of hydrides' and HCl's sticking on Si(001) and Ge(001), with zero-point terms added and the lowest of our mechanisms for each, r²SCAN+rVV10 was off by 0.33 eV on average (98% of their mean size), and too low in each. On the same structures the error was 0.26 eV (77%) in HSE06-D3(BJ), 0.21 eV (62%) in rev-vdW-DF2, 0.19 eV (57%) in RPBE. An apparent activation energy of sticking is only a rough measure of the saddle's energy from the gas. These checks, and any counts of repeated searches, are from calculations in our DFT code, another code. On our DFT code's structures for 81 cases, VASP's barriers and energies differed from that code's by a mean 0.016 eV in r²SCAN+rVV10 (1.4% of their mean size), by 0.009 eV or less in HSE06-D3(BJ) and RPBE (under 1%), and by 0.031 eV in rev-vdW-DF2 (3%). In the 38 quickest of 64 cases that were repeated whole, r²SCAN+rVV10's values differed by a median 0.013 eV (1%). But three of those searches ended with another path or site, and had values up to fourfold, or 1.5 eV, apart. RPBE has no dispersion term, so can put a state that dispersion binds, as it does a large adsorbed molecule, far too high. The methods' agreement is therefore also counted without it."}, {"for": ["CH₃Cl(g) → CH₃* + Cl*", "GeH₄(g) → GeH₃* + H*", "SiCl₃CH₃(g) → SiCl₂CH₃* + Cl*", "SiH₃CH₃(g) → SiH₂CH₃* + H*"], "about": "Plane-wave PAW DFT on slabs in VASP 6.6.1, with no zero-point terms. A learned potential proposed the structures, r²SCAN+rVV10 converged them, and any other method is a single point on those. This sort of step missed our check against measurements. Against 3 measured activation energies of hydrides' and HCl's sticking on Si(001) and Ge(001), with zero-point terms added and the lowest of our mechanisms for each, r²SCAN+rVV10 was off by 0.33 eV on average (98% of their mean size), and too low in each. On the same structures the error was 0.26 eV (77%) in HSE06-D3(BJ), 0.21 eV (62%) in rev-vdW-DF2, 0.19 eV (57%) in RPBE. An apparent activation energy of sticking is only a rough measure of the saddle's energy from the gas. These checks, and any counts of repeated searches, are from calculations in our DFT code, another code. On our DFT code's structures for 81 cases, VASP's barriers and energies differed from that code's by a mean 0.016 eV in r²SCAN+rVV10 (1.4% of their mean size), by 0.009 eV or less in HSE06-D3(BJ) and RPBE (under 1%), and by 0.031 eV in rev-vdW-DF2 (3%). In the 38 quickest of 64 cases that were repeated whole, r²SCAN+rVV10's values differed by a median 0.013 eV (1%). But three of those searches ended with another path or site, and had values up to fourfold, or 1.5 eV, apart. RPBE has no dispersion term, so can put a state that dispersion binds, as it does a large adsorbed molecule, far too high. The methods' agreement is therefore also counted without it. A value “on a cluster” is a hybrid's on the slab, corrected to the named method on a cluster that is cut from it, and so isn't independent of that hybrid's."}], "members": [{"member": "AlCl₃(g) → AlCl₂* + Cl*", "note": "Its own record lists a doubt.", "r²SCAN+rVV10": -2.96, "HSE06-D3(BJ)": -3.32, "rev-vdW-DF2": -2.83, "RPBE": -1.6}, {"member": "CH₃Cl(g) → CH₃* + Cl*", "r²SCAN+rVV10": -3.61, "HSE06-D3(BJ)": -3.75, "rev-vdW-DF2": -3.4, "RPBE": -2.37, "ωB97M-V on a cluster": -3.76}, {"member": "GeH₄(g) → GeH₃* + H*", "note": "Its reaction energy is for the product in which GeH₃ goes to the Si atom and H to the C atom, and its other values are for a path on which GeH₃ goes to the C atom and H to the Si atom.", "r²SCAN+rVV10": -3.08, "HSE06-D3(BJ)": -3.29, "rev-vdW-DF2": -2.92, "RPBE": -2.26}, {"member": "SiCl₃CH₃(g) → SiCl₂CH₃* + Cl*", "r²SCAN+rVV10": -1.74, "HSE06-D3(BJ)": -2.11, "rev-vdW-DF2": -1.74, "RPBE": -0.09}, {"member": "SiH₃CH₃(g) → SiH₂CH₃* + H*", "note": "Its reaction energy is for the product in which SiH₂CH₃ goes to the Si atom and H to the C atom, and its other values are for a path on which SiH₂CH₃ goes to the C atom and H to the Si atom.", "r²SCAN+rVV10": -2.93, "HSE06-D3(BJ)": -3.18, "rev-vdW-DF2": -2.82, "RPBE": -2.04}, {"member": "Si₂H₆(g) → SiH₃* + SiH₃*", "r²SCAN+rVV10": -2.43, "HSE06-D3(BJ)": -2.83, "rev-vdW-DF2": -2.35, "RPBE": -1.09}], "agreement": {"margin": 0.03, "all methods but RPBE and ωB97M-V on a cluster": {"on_each_member's_sign": {"agree": 6, "disagree": 0}, "on_each_pair's_order": {"agree": 13, "disagree": 0, "too_close_to_tell": 2}}, "all methods": {"on_each_member's_sign": {"agree": 6, "disagree": 0}, "on_each_pair's_order": {"agree": 13, "disagree": 1, "too_close_to_tell": 1}}, "HSE06-D3(BJ) against r²SCAN+rVV10": {"on_each_member's_sign": {"agree": 6, "disagree": 0}, "on_each_pair's_order": {"agree": 13, "disagree": 0, "too_close_to_tell": 2}, "mean_difference": -0.288, "mean_absolute_difference_as_percent_of_the_mean_size": 10.3, "mean_absolute_difference_in_changes_between_members_as_percent_of_their_mean_size": 16.7}, "rev-vdW-DF2 against r²SCAN+rVV10": {"on_each_member's_sign": {"agree": 6, "disagree": 0}, "on_each_pair's_order": {"agree": 14, "disagree": 0, "too_close_to_tell": 1}, "mean_difference": 0.115, "mean_absolute_difference_as_percent_of_the_mean_size": 4.1, "mean_absolute_difference_in_changes_between_members_as_percent_of_their_mean_size": 11.6}, "RPBE against r²SCAN+rVV10": {"on_each_member's_sign": {"agree": 6, "disagree": 0}, "on_each_pair's_order": {"agree": 14, "disagree": 0, "too_close_to_tell": 1}, "mean_difference": 1.22, "mean_absolute_difference_as_percent_of_the_mean_size": 43.6, "mean_absolute_difference_in_changes_between_members_as_percent_of_their_mean_size": 50.0}}}, {"quantity": "the adsorption energy, in eV", "methods_and_checks": [{"for": ["CH₃Cl(g) → CH₃* + Cl*", "GeH₄(g) → GeH₃* + H*", "SiCl₃CH₃(g) → SiCl₂CH₃* + Cl*", "SiH₃CH₃(g) → SiH₂CH₃* + H*"], "about": "Plane-wave PAW DFT on slabs in VASP 6.6.1, with no zero-point terms. A learned potential proposed the structures, r²SCAN+rVV10 converged them, and any other method is a single point on those. This sort of step missed our check against measurements. Against 3 measured activation energies of hydrides' and HCl's sticking on Si(001) and Ge(001), with zero-point terms added and the lowest of our mechanisms for each, r²SCAN+rVV10 was off by 0.33 eV on average (98% of their mean size), and too low in each. On the same structures the error was 0.26 eV (77%) in HSE06-D3(BJ), 0.21 eV (62%) in rev-vdW-DF2, 0.19 eV (57%) in RPBE. An apparent activation energy of sticking is only a rough measure of the saddle's energy from the gas. These checks, and any counts of repeated searches, are from calculations in our DFT code, another code. On our DFT code's structures for 81 cases, VASP's barriers and energies differed from that code's by a mean 0.016 eV in r²SCAN+rVV10 (1.4% of their mean size), by 0.009 eV or less in HSE06-D3(BJ) and RPBE (under 1%), and by 0.031 eV in rev-vdW-DF2 (3%). In the 38 quickest of 64 cases that were repeated whole, r²SCAN+rVV10's values differed by a median 0.013 eV (1%). But three of those searches ended with another path or site, and had values up to fourfold, or 1.5 eV, apart. RPBE has no dispersion term, so can put a state that dispersion binds, as it does a large adsorbed molecule, far too high. The methods' agreement is therefore also counted without it. A value “on a cluster” is a hybrid's on the slab, corrected to the named method on a cluster that is cut from it, and so isn't independent of that hybrid's."}, {"for": ["Si₂H₆(g) → SiH₃* + SiH₃*"], "about": "Plane-wave PAW DFT on slabs in VASP 6.6.1, with no zero-point terms. A learned potential proposed the structures, r²SCAN+rVV10 converged them, and any other method is a single point on those. This sort of step missed our check against measurements. Against 3 measured activation energies of hydrides' and HCl's sticking on Si(001) and Ge(001), with zero-point terms added and the lowest of our mechanisms for each, r²SCAN+rVV10 was off by 0.33 eV on average (98% of their mean size), and too low in each. On the same structures the error was 0.26 eV (77%) in HSE06-D3(BJ), 0.21 eV (62%) in rev-vdW-DF2, 0.19 eV (57%) in RPBE. An apparent activation energy of sticking is only a rough measure of the saddle's energy from the gas. These checks, and any counts of repeated searches, are from calculations in our DFT code, another code. On our DFT code's structures for 81 cases, VASP's barriers and energies differed from that code's by a mean 0.016 eV in r²SCAN+rVV10 (1.4% of their mean size), by 0.009 eV or less in HSE06-D3(BJ) and RPBE (under 1%), and by 0.031 eV in rev-vdW-DF2 (3%). In the 38 quickest of 64 cases that were repeated whole, r²SCAN+rVV10's values differed by a median 0.013 eV (1%). But three of those searches ended with another path or site, and had values up to fourfold, or 1.5 eV, apart. RPBE has no dispersion term, so can put a state that dispersion binds, as it does a large adsorbed molecule, far too high. The methods' agreement is therefore also counted without it."}], "members": [{"member": "CH₃Cl(g) → CH₃* + Cl*", "r²SCAN+rVV10": -0.71, "HSE06-D3(BJ)": -0.78, "rev-vdW-DF2": -0.66, "RPBE": 0.03, "ωB97M-V on a cluster": -0.75}, {"member": "GeH₄(g) → GeH₃* + H*", "note": "Its reaction energy is for the product in which GeH₃ goes to the Si atom and H to the C atom, and its other values are for a path on which GeH₃ goes to the C atom and H to the Si atom.", "r²SCAN+rVV10": -0.42, "HSE06-D3(BJ)": -0.54, "rev-vdW-DF2": -0.38, "RPBE": 0.13, "ωB97M-V on a cluster": -0.44}, {"member": "SiCl₃CH₃(g) → SiCl₂CH₃* + Cl*", "r²SCAN+rVV10": -0.65, "HSE06-D3(BJ)": -0.83, "rev-vdW-DF2": -0.66, "RPBE": 0.22, "ωB97M-V on a cluster": -0.77}, {"member": "SiH₃CH₃(g) → SiH₂CH₃* + H*", "note": "Its reaction energy is for the product in which SiH₂CH₃ goes to the Si atom and H to the C atom, and its other values are for a path on which SiH₂CH₃ goes to the C atom and H to the Si atom.", "r²SCAN+rVV10": -0.6, "HSE06-D3(BJ)": -0.73, "rev-vdW-DF2": -0.57, "RPBE": 0.1, "ωB97M-V on a cluster": -0.63}, {"member": "Si₂H₆(g) → SiH₃* + SiH₃*", "r²SCAN+rVV10": -0.63, "HSE06-D3(BJ)": -0.85, "rev-vdW-DF2": -0.63, "RPBE": 0.22}], "agreement": {"margin": 0.03, "all methods but RPBE and ωB97M-V on a cluster": {"on_each_member's_sign": {"agree": 5, "disagree": 0}, "on_each_pair's_order": {"agree": 6, "disagree": 2, "too_close_to_tell": 2}}, "all methods": {"on_each_member's_sign": {"agree": 0, "disagree": 4, "too_close_to_tell": 1}, "on_each_pair's_order": {"agree": 2, "disagree": 6, "too_close_to_tell": 2}}, "HSE06-D3(BJ) against r²SCAN+rVV10": {"on_each_member's_sign": {"agree": 5, "disagree": 0}, "on_each_pair's_order": {"agree": 6, "disagree": 2, "too_close_to_tell": 2}, "mean_difference": -0.144, "mean_absolute_difference_as_percent_of_the_mean_size": 23.9, "mean_absolute_difference_in_changes_between_members_as_percent_of_their_mean_size": 57.1}, "rev-vdW-DF2 against r²SCAN+rVV10": {"on_each_member's_sign": {"agree": 5, "disagree": 0}, "on_each_pair's_order": {"agree": 6, "disagree": 0, "too_close_to_tell": 4}, "mean_difference": 0.022, "mean_absolute_difference_as_percent_of_the_mean_size": 4.3, "mean_absolute_difference_in_changes_between_members_as_percent_of_their_mean_size": 25.4}, "RPBE against r²SCAN+rVV10": {"on_each_member's_sign": {"agree": 0, "disagree": 4, "too_close_to_tell": 1}, "on_each_pair's_order": {"agree": 4, "disagree": 3, "too_close_to_tell": 3}, "mean_difference": 0.742, "mean_absolute_difference_as_percent_of_the_mean_size": 123.3, "mean_absolute_difference_in_changes_between_members_as_percent_of_their_mean_size": 125.4}, "ωB97M-V on a cluster against r²SCAN+rVV10": {"on_each_member's_sign": {"agree": 4, "disagree": 0}, "on_each_pair's_order": {"agree": 5, "disagree": 0, "too_close_to_tell": 1}, "mean_difference": -0.0525, "mean_absolute_difference_as_percent_of_the_mean_size": 8.8, "mean_absolute_difference_in_changes_between_members_as_percent_of_their_mean_size": 33.7}}}]}